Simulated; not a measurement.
{"formula": "KBaYSi2O7", "space_group": "P2_1/c", "property": "point defect", "of": {"defect": "Zr on Y's site"}, "method": {"name": "HSE06 supercell at one k-point, with the atoms held where r²SCAN left them after a search in PBEsol, and corrected for its size", "program": "VASP 6.6.1, with our DFT code for the band gap and the permittivities, and pydefect 0.10.1 for the correction"}, "notes": ["Charges from +1 to −1 were calculated, in a supercell of 96 atoms whose images lie 11.3 Å apart. There, at one mean-value k-point, away from Γ, VASP relaxed 13 defect structures with PBEsol, and then, with r²SCAN, the best at each charge that the defect held. A relaxation stops, often at its first step in the second functional, once it is predicted to gain under 4 meV more in the first or 8 meV in the second, and that gain is counted. One that runs out of steps may have up to 50 meV left. The size correction (after Kumagai and Oba) uses a static permittivity of 9.0 to 11.9 by axis.", "Where Zr has a partly filled d or f shell, its levels are less sure, since its structures and spins come from semilocal functionals, and a hybrid too can misplace such a shell.", "Only the nearest neighbours are listed, so longer bonds may be left out.", "The remaining notes are on the crystal's structure and ground state.", "The gap in r²SCAN is typically 20 to 30% too narrow, by our tests."], "caution": "Some of these results are doubtful; see the notes after them.", "values": {"host_band_gap_eV": 6.49, "stable_charges": [1, 0], "transition_levels": [{"charges": "+1/0", "above_valence_band_eV": 5.65, "below_conduction_band_eV": 0.84}]}, "structure": {"cell": {"a": 9.78, "b": 5.729, "c": 14.237, "beta": 117.01}, "sites": [["K", "4e", 0.0041, 0.2347, 0.1351], ["Ba", "4e", 0.4648, 0.2309, 0.328], ["Y", "4e", 0.2612, 0.2406, 0.5218], ["Si", "4e", 0.171, 0.7447, 0.1464], ["Si", "4e", 0.3265, 0.7287, 0.3786], ["O", "4e", 0.0088, 0.2404, 0.4361], ["O", "4e", 0.1777, 0.7029, 0.7638], ["O", "4e", 0.2577, 0.0013, 0.6513], ["O", "4e", 0.2639, 0.5395, 0.6271], ["O", "4e", 0.2998, 0.0347, 0.9083], ["O", "4e", 0.3239, 0.5807, 0.9612], ["O", "4e", 0.4798, 0.7431, 0.3613]], "relaxed_in": "r²SCAN", "starting_structure": "a measured one from the Crystallography Open Database"}, "ground_state": {"method": "r²SCAN", "program": "our DFT code", "energy_above_hull_meV_per_atom": 0, "magnetic_order": "none"}, "notes_on_the_results": {"notes": ["VASP then ran HSE06 on three of the defect's structures and on the perfect cell, with the atoms held. Those are the states that were stable in r²SCAN or might become so, with any other spin that lay lowest in PBEsol but that neither of the two could hold, and the hybrid hasn't tested any other charge. The valence-band top is the perfect cell's highest level, moved by r²SCAN's step from its k-point to the true top, and the gap of 6.5 eV is HSE06's by our DFT code.", "As the Fermi level rises through the gap, the defect's charge goes from +1 to 0. (+1/0) lies 5.65 eV above the valence-band top and 0.84 eV below the conduction-band bottom. No negative state was found to be stable in the gap (though the crossing (0/−1) lies only 0.03 eV inside the conduction band).", "Counting from the valence-band top, the study from r²SCAN's energies, in the same gap, has (+1/0) at 5.66 eV; (0/−1) at 6.45 eV.", "At a charge of +1, it has 6 O at 2.07 to 2.18 Å, where Y had 6 O at 2.20 to 2.32 Å. At a charge of 0, with one unpaired electron and 91% of the atoms' spin on one Zr, it has 6 O at 2.15 to 2.28 Å, where Y had 6 O at 2.20 to 2.32 Å.", "In r²SCAN another spin lay about as low at a charge of −1. The hybrid may not have been run with that spin, so such a charge may be more stable than it seems here.", "HSE06 often makes so wide a gap too narrow, by a few tenths of an eV or, in the widest, by over 2 eV, so levels may lie further from one edge or both than is given, and one just inside the true gap may be missed."], "on_the_method": {"known_error": "Twenty donors' levels were 0.13 eV from measured ones on average, but the eight deeper than 0.1 eV were 0.3 off and the worst 1.2."}}, "run_times": {"this_property": ["Our DFT code, r²SCAN single point (48 atoms, 18 k-points): 10 s on 16 vCPUs (AMD EPYC).", "Our DFT code, HSE06 single point (48 atoms, 8 k-points): 2.5 min on 32 vCPUs (AMD EPYC).", "Our DFT code, r²SCAN single point with band energies (48 atoms, 30 k-points, bands at 4 k-points): 16 s on 16 vCPUs (AMD EPYC).", "Our DFT code, r²SCAN DFPT Γ-point phonons, permittivity and Born charges with their ground state (48 atoms, 18 k-points, further k-points of its own for the field's response): 2.6 min on 16 vCPUs (AMD EPYC).", "pydefect, finite-size charge corrections, 15 runs: 2 to 3 s each on 4 vCPUs, summing to 36 s.", "Its runs, timed or not, include those on the perfect crystal, and the semilocal search for the defect's structures."]}}